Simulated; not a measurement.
{"material": "amorphous SiO₂/largely crystalline HfO₂ with an oxide layer of 50% La and 50% Lu", "family": "dipole layers between amorphous silica and largely crystalline hafnia", "design": {"dopant": "La", "codopant": "Lu", "share": 50}, "added_cations_1e14_per_cm2": {"La": 3.63, "Lu": 3.63}, "method": "Learned potentials made this structure. NEP89 quenched the two films, and PET-MAD relaxed them, and then, with every mass set to 25 u, melted the middle of the stack at 5000 K, held it at 3200 K for 4.5 ps, cooled it to 1400 K in 9 ps and then to 100 K, and relaxed it. r²SCAN at 500 eV (PAW, Γ point, dipole correction) then relaxed it for up to 12 steps, towards 0.12 eV/Å. Atoms tagged 0 stayed where the potentials put them, and those tagged 2 moved as one body. The undoped stacks' and crystalline oxides' values were calculated beforehand in the DFT code, with the same PAW files. A threshold shift is the vacuum step of a blank, which is the same stack with a layer of HfO₂, less this stack's.", "check_against_measurements": "This method missed its check: for six elements, differences between mean shifts were 0.32 V off, where 0.25 was allowed and predicting no change gives 0.44. That supports a large change's direction, and not its size. The other quantities are unchecked. No measured shift was compared for Lu.", "limits": "There is no silicon channel, gate metal or fixed charge, and the layer was put at the interface by hand. The potentials have no explicit long-range electrostatics. PET-MAD's energies favour large dipoles more than r²SCAN's do, so it probably exaggerates differences between layers. The slab's free faces can set its gap. The melt's height is fixed by an assumed volume for each oxide, which the added thickness mostly repeats.", "note": "This is one small glass. Its step scatters from glass to glass by 0.6 to 1.2 V, depending on the layer, so only the mean of many is a prediction. A state's shares are as the DFT code divides it among the atoms, and another division would give other shares.", "zero_of_the_shifts": "The blank only adds HfO₂ to HfO₂, which should shift nothing, yet its vacuum step lies 0.26 ± 0.05 V from that of the stack with no layer, for an unknown cause. So the zero of these shifts is unsure by about that much, and those from the blank were mostly more negative than the measured ones.", "threshold_shift_of_all_cells_V": {"mean": -0.413, "standard_error": 0.068, "cells": 128, "mean_from_the_stack_with_no_layer": -0.148}, "r2SCAN": {"vacuum_step_hafnia_less_silica_eV": -1.074, "slab_gap_eV": 4.231, "highest_filled_state_shares": {"O": 0.95, "Si": 0.0, "Hf": 0.05, "La": 0.0, "Lu": 0.0}, "lowest_empty_state_shares": {"O": 0.43, "Si": 0.0, "Hf": 0.56, "La": 0.0, "Lu": 0.0}, "threshold_shift_V": -0.514, "largest_force_left_eV_per_angstrom": 0.396, "dopants": {"La": {"effective_coordination_number": 5.68, "oxygen_bond_angstrom": 2.455, "share_of_its_oxygens_on_Si": 0.64, "share_of_its_oxygens_on_Hf": 0.5}, "Lu": {"effective_coordination_number": 5.1, "oxygen_bond_angstrom": 2.193, "share_of_its_oxygens_on_Si": 0.35, "share_of_its_oxygens_on_Hf": 0.6}}, "Si_O_Si_bridges": 39, "oxygens_on_one_Si": 18, "O_O_bonds": 0}, "structure_from_the_learned_potentials": {"cell_angstrom": [10.5, 10.5, 29.0], "elements": "O Si O O Si O O O O O O O Si Si O O Si Si O O Si O O O O O O Si Si O Si Si O Si Si Si O Si O O O Si Si O O O O O Si Si O O Si Si O O O O O O Si O O O O Si O O O O Si O O O O Hf O O Hf O O O O O O O Hf O O O O O O Hf O O O O Hf O O O Hf Hf O O Hf Hf O O O O O O O O Hf O Hf O Hf Hf O Hf O Hf O Hf O Hf Hf O Hf O O Hf O Hf Hf O O Hf O Hf O La La La Lu O O O O O O Lu O O Lu O O Lu O La", "tags": "11101010001001110000010010011111101100010101111100010010000101001011001012222211221111222121212211221211112221111112122212222121211121212221121111111111111111111111", "positions_angstrom": [[2.616, 5.682, 10.065], [4.478, 1.04, 13.423], [0.007, 1.568, 10.207], [10.174, 3.996, 5.1], [7.557, 9.122, 16.49], [6.128, 1.006, 5.578], [5.79, 1.705, 10.109], [4.032, 7.667, 8.202], [0.287, 7.834, 7.416], [8.171, 8.088, 7.766], [4.597, 1.981, 14.727], [9.475, 1.37, 5.491], [5.433, 10.312, 6.472], [3.166, 4.335, 9.413], [9.596, 8.457, 9.786], [8.463, 2.01, 11.87], [9.619, 8.668, 8.166], [2.504, 10.096, 6.734], [2.319, 4.42, 5.479], [2.261, 8.677, 5.932], [0.765, 8.012, 5.872], [6.749, 6.95, 9.78], [1.303, 0.606, 6.361], [10.314, 9.224, 5.261], [7.207, 8.833, 11.304], [5.412, 8.695, 6.155], [7.575, 3.194, 5.402], [1.416, 4.338, 13.15], [5.915, 8.048, 10.693], [4.514, 3.938, 10.217], [2.327, 9.354, 14.128], [9.04, 1.072, 10.702], [10.129, 4.123, 9.729], [4.936, 7.294, 6.897], [5.265, 2.846, 11.132], [0.682, 3.024, 10.362], [6.409, 2.52, 7.704], [6.594, 1.3, 8.766], [6.242, 6.45, 7.344], [2.095, 3.1, 9.64], [8.523, 5.543, 8.324], [8.852, 8.637, 11.239], [10.264, 0.127, 6.145], [8.076, 0.973, 9.397], [0.715, 3.409, 11.941], [3.236, 0.01, 13.436], [4.951, 7.213, 11.71], [9.257, 10.197, 11.606], [9.132, 2.937, 5.809], [0.816, 5.0, 5.732], [6.099, 10.469, 7.955], [2.473, 8.34, 10.366], [6.217, 2.586, 6.079], [9.75, 4.507, 8.198], [2.74, 5.178, 12.741], [9.269, 3.171, 7.413], [0.504, 5.069, 7.33], [4.152, 6.164, 6.021], [0.719, 6.55, 5.168], [4.919, 9.142, 9.975], [3.755, 4.588, 6.251], [1.952, 3.291, 14.251], [2.544, 9.824, 8.326], [3.454, 4.271, 7.815], [9.251, 7.578, 12.359], [7.463, 6.754, 8.337], [2.167, 8.073, 13.144], [6.263, 3.684, 12.128], [3.888, 0.28, 6.331], [4.923, 3.544, 5.753], [3.469, 8.8, 9.223], [9.679, 10.195, 7.608], [0.229, 0.824, 16.875], [2.692, 2.507, 21.88], [10.466, 2.499, 22.074], [4.096, 7.748, 22.37], [2.724, 0.75, 23.831], [7.976, 0.751, 23.831], [0.045, 1.434, 18.724], [9.272, 7.746, 20.23], [10.46, 5.995, 22.079], [7.97, 4.25, 23.845], [0.668, 5.888, 19.147], [6.851, 0.529, 19.273], [9.145, 5.364, 17.543], [1.377, 2.719, 19.257], [9.343, 4.246, 22.37], [2.72, 4.247, 23.84], [0.285, 0.744, 23.889], [1.342, 10.254, 19.02], [2.684, 5.993, 21.883], [0.932, 10.125, 14.569], [7.933, 5.993, 21.884], [9.103, 5.816, 19.499], [7.943, 2.509, 21.884], [10.467, 9.494, 22.071], [3.943, 4.452, 20.219], [3.952, 7.636, 20.332], [1.434, 2.498, 23.462], [7.973, 7.746, 23.835], [5.802, 2.743, 18.981], [5.532, 7.753, 23.9], [2.978, 6.951, 11.666], [8.467, 3.775, 16.209], [0.155, 5.275, 13.488], [9.258, 4.029, 20.313], [4.096, 4.25, 22.369], [6.685, 2.501, 23.467], [5.213, 9.498, 22.078], [8.989, 2.425, 14.63], [0.137, 3.573, 16.358], [9.236, 0.759, 20.176], [6.66, 8.001, 19.737], [7.122, 4.982, 19.374], [8.612, 9.145, 17.78], [0.282, 7.747, 23.895], [5.834, 6.319, 19.998], [5.536, 0.75, 23.892], [9.348, 7.744, 22.367], [5.529, 4.25, 23.899], [8.049, 9.408, 19.723], [4.102, 0.751, 22.366], [2.721, 7.746, 23.837], [6.68, 5.999, 23.47], [5.217, 2.502, 22.077], [7.646, 2.62, 19.709], [5.209, 6.001, 22.084], [3.095, 9.459, 19.554], [2.69, 9.497, 21.882], [2.694, 6.103, 19.448], [0.744, 5.244, 17.148], [6.857, 0.138, 16.352], [1.433, 9.494, 23.462], [8.541, 8.867, 15.18], [7.942, 9.497, 21.883], [3.284, 2.588, 19.576], [0.279, 4.245, 23.896], [9.353, 0.746, 22.365], [6.683, 9.498, 23.464], [3.85, 2.222, 17.678], [8.761, 2.501, 18.085], [1.429, 5.994, 23.466], [4.72, 6.208, 18.396], [5.536, 0.938, 17.774], [4.45, 5.603, 15.747], [8.587, 4.153, 12.605], [0.783, 9.046, 16.869], [4.591, 4.143, 14.047], [0.581, 1.857, 15.088], [2.628, 4.864, 17.835], [6.385, 8.046, 16.559], [2.922, 8.813, 15.562], [3.874, 0.777, 20.223], [8.281, 5.195, 14.711], [4.402, 9.81, 18.054], [4.884, 4.263, 17.405], [6.532, 3.471, 16.339], [4.21, 2.127, 12.171], [4.356, 7.609, 16.687], [0.493, 6.83, 15.987], [5.861, 0.263, 13.159], [9.526, 6.935, 14.391], [2.482, 7.818, 18.283], [7.891, 0.399, 13.807]]}, "structure_after_r2SCAN": {"cell_angstrom": [10.5, 10.5, 29.0], "elements": "O Si O O Si O O O O O O O Si Si O O Si Si O O Si O O O O O O Si Si O Si Si O Si Si Si O Si O O O Si Si O O O O O Si Si O O Si Si O O O O O O Si O O O O Si O O O O Si O O O O Hf O O Hf O O O O O O O Hf O O O O O O Hf O O O O Hf O O O Hf Hf O O Hf Hf O O O O O O O O Hf O Hf O Hf Hf O Hf O Hf O Hf O Hf Hf O Hf O O Hf O Hf Hf O O Hf O Hf O La La La Lu O O O O O O Lu O O Lu O O Lu O La", "tags": "11101010001001110000010010011111101100010101111100010010000101001011001012222211221111222121212211221211112221111112122212222121211121212221121111111111111111111111", "positions_angstrom": [[2.609, 5.66, 10.056], [4.423, 0.892, 13.366], [0.053, 1.536, 10.102], [10.174, 3.996, 5.1], [7.424, 9.269, 16.202], [6.128, 1.006, 5.578], [5.817, 1.7, 10.138], [4.032, 7.667, 8.202], [0.287, 7.834, 7.416], [8.171, 8.088, 7.766], [4.555, 1.622, 14.832], [9.475, 1.37, 5.491], [5.433, 10.312, 6.472], [3.173, 4.319, 9.407], [9.633, 8.414, 9.759], [8.475, 2.026, 11.694], [9.619, 8.668, 8.166], [2.504, 10.096, 6.734], [2.319, 4.42, 5.479], [2.261, 8.677, 5.932], [0.765, 8.012, 5.872], [6.744, 6.974, 9.777], [1.303, 0.606, 6.361], [10.314, 9.224, 5.261], [7.212, 8.905, 11.234], [5.412, 8.695, 6.155], [7.575, 3.194, 5.402], [1.43, 4.353, 13.076], [5.906, 8.1, 10.668], [4.506, 3.905, 10.228], [2.093, 9.411, 13.865], [9.083, 1.055, 10.582], [10.14, 4.109, 9.732], [4.936, 7.294, 6.897], [5.238, 2.822, 11.165], [0.714, 2.989, 10.318], [6.409, 2.52, 7.704], [6.594, 1.3, 8.766], [6.242, 6.45, 7.344], [2.115, 3.073, 9.588], [8.523, 5.543, 8.324], [8.846, 8.64, 11.162], [10.264, 0.127, 6.145], [8.092, 0.945, 9.309], [0.79, 3.324, 11.909], [3.12, -0.025, 13.183], [4.934, 7.28, 11.686], [9.302, 10.191, 11.498], [9.132, 2.937, 5.809], [0.816, 5.0, 5.732], [6.099, 10.469, 7.955], [2.47, 8.324, 10.329], [6.217, 2.586, 6.079], [9.75, 4.507, 8.198], [2.77, 5.186, 12.725], [9.269, 3.171, 7.413], [0.504, 5.069, 7.33], [4.152, 6.164, 6.021], [0.719, 6.55, 5.168], [4.917, 9.183, 9.938], [3.755, 4.588, 6.251], [1.983, 3.337, 14.215], [2.544, 9.824, 8.326], [3.454, 4.271, 7.815], [9.19, 7.521, 12.226], [7.463, 6.754, 8.337], [1.949, 8.064, 12.976], [6.223, 3.643, 12.176], [3.888, 0.28, 6.331], [4.923, 3.544, 5.753], [3.47, 8.807, 9.21], [9.679, 10.195, 7.608], [-0.017, 0.992, 16.573], [2.245, 2.911, 21.577], [10.02, 2.903, 21.771], [3.65, 8.152, 22.067], [2.278, 1.154, 23.528], [7.529, 1.155, 23.528], [-0.142, 1.664, 18.395], [8.779, 8.063, 19.91], [10.013, 6.399, 21.776], [7.523, 4.654, 23.542], [0.384, 6.246, 18.808], [6.66, 0.897, 18.581], [8.952, 5.501, 17.154], [1.174, 3.027, 18.752], [8.896, 4.65, 22.067], [2.274, 4.651, 23.537], [-0.161, 1.148, 23.586], [1.079, 10.534, 18.744], [2.237, 6.397, 21.58], [0.723, 10.25, 14.243], [7.487, 6.397, 21.581], [8.79, 6.168, 19.048], [7.496, 2.913, 21.581], [10.02, 9.898, 21.768], [3.59, 4.833, 19.92], [3.597, 8.076, 20.052], [0.987, 2.902, 23.159], [7.526, 8.15, 23.532], [5.617, 3.173, 18.879], [5.085, 8.157, 23.597], [2.969, 6.947, 11.622], [8.353, 3.828, 15.94], [0.125, 5.249, 13.36], [8.724, 4.447, 19.971], [3.65, 4.654, 22.066], [6.238, 2.905, 23.164], [4.766, 9.902, 21.775], [8.843, 2.505, 14.37], [-0.03, 3.687, 16.048], [8.896, 1.11, 19.882], [6.098, 8.752, 19.465], [6.767, 5.849, 18.709], [8.417, 9.304, 17.529], [-0.165, 8.151, 23.592], [5.561, 6.977, 19.771], [5.089, 1.154, 23.589], [8.901, 8.148, 22.064], [5.082, 4.654, 23.595], [7.72, 9.807, 19.377], [3.655, 1.156, 22.063], [2.274, 8.15, 23.534], [6.233, 6.403, 23.167], [4.771, 2.906, 21.774], [7.432, 2.734, 19.404], [4.763, 6.405, 21.78], [2.936, 9.888, 19.117], [2.244, 9.901, 21.578], [2.401, 6.51, 19.155], [0.578, 5.35, 16.907], [6.863, 0.295, 15.884], [0.986, 9.898, 23.159], [8.475, 8.867, 14.982], [7.496, 9.901, 21.579], [3.099, 2.991, 19.157], [-0.168, 4.649, 23.593], [8.906, 1.15, 22.061], [6.236, 9.902, 23.161], [3.794, 2.834, 17.282], [8.62, 2.772, 17.803], [0.982, 6.398, 23.163], [4.406, 6.709, 18.205], [5.356, 1.425, 16.998], [4.528, 5.78, 15.575], [8.544, 4.193, 12.39], [0.529, 9.191, 16.614], [4.486, 4.003, 14.194], [0.431, 1.95, 14.792], [2.46, 5.254, 17.561], [6.186, 8.276, 16.315], [2.656, 8.952, 15.321], [3.522, 1.198, 19.923], [8.105, 5.223, 14.445], [4.117, 10.415, 17.574], [5.065, 4.775, 17.427], [6.343, 3.405, 16.155], [4.202, 2.13, 12.252], [4.16, 7.807, 16.344], [0.401, 6.932, 15.763], [5.777, 0.138, 12.99], [9.406, 6.926, 14.239], [2.269, 8.214, 17.956], [7.841, 0.394, 13.581]]}, "run_times": ["melt and quench of 2 cells with the learned potential PET-MAD, 64 runs (164 atoms): 2,017 to 5,329 s each on 4 vCPUs (AMD EPYC, Intel Xeon).", "r²SCAN relaxation, 128 runs (164 atoms): 129 to 757 s each on 16 vCPUs (AMD EPYC, Intel Xeon).", "HSE06 single point, 4 runs (164 atoms): 446 to 732 s each on 16 vCPUs (AMD EPYC, Intel Xeon)."]}